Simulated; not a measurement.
{"formula": "Na2RhF5", "space_group": "Cmcm", "property": "effective masses", "method": {"name": "r²SCAN without spin–orbit coupling or phonons, as the bare bands' conductivity masses, averaged over each edge's carriers at 300 K", "program": "The DFT code and BoltzTraP2 26.3.1"}, "notes": ["A carrier's mass is the harmonic mean over directions.", "The distance to the next band is the least at one k-point, among the states within 0.1 eV of the edge.", "Values are capped at 50 mₑ. A heavier mass is only rough, and the interpolation's noise can make it far too light.", "Coordinates of k are in the reciprocal axes of the conventional cell."], "caution": "Some of these results are doubtful; see the notes after them.", "values": {"electron_mass_mₑ": 0.79, "electron_masses_by_direction_mₑ": {"along a": 0.27, "along c": 21, "along b": "over 50"}, "electron_density_of_states_mass_mₑ": 5.7, "effective_density_of_conduction_states_at_300_K_per_cm3": 3.4e+20, "conduction_bottom_at": "zone-boundary point k = (0, 1, 0)", "distance_to_the_next_conduction_band_eV": 0.0, "hole_mass_mₑ": 7.6, "hole_masses_by_direction_mₑ": {"along a": 2.7, "along c": 48, "along b": "over 50"}, "hole_density_of_states_mass_mₑ": 18, "effective_density_of_valence_states_at_300_K_per_cm3": 1.9e+21, "valence_top_at": "zone-boundary point k = (0.5, 0.5, 0)", "distance_to_the_next_valence_band_eV": 0.0}, "structure": {"cell": {"a": 3.987, "b": 11.376, "c": 10.675}, "sites": [["Na", "8f", 0, 0.1412, 0.0647], ["Rh", "4c", 0, 0.835, 0.25], ["F", "4c", 0, 0.3107, 0.25], ["F", "8f", 0, 0.0457, 0.6187], ["F", "8f", 0, 0.2821, 0.61]], "relaxed_in": "r²SCAN", "starting_structure": "a calculated one from the Alexandria database"}, "ground_state": {"method": "r²SCAN", "program": "dft", "energy_above_hull_meV_per_atom": 59, "magnetic_order": "none"}, "notes_on_the_results": {"notes": ["Electrons, whose edge lies at the zone-boundary point k = (0, 1, 0): 0.27 mₑ along a, 20.6 along c and 500 along b, with a harmonic mean of 0.79. Their density-of-states mass, with all bands and valleys, is 5.66 mₑ. At the edge's own wavevector, the next band lies 0.07 eV higher. Among the states within 0.1 eV of the edge, that vertical distance falls to zero.", "Holes, whose edge lies at the zone-boundary point k = (0.5, 0.5, 0): 2.70 mₑ along a, 47.9 along c and over 170 along b, with a harmonic mean of 7.56. Their density-of-states mass, with all bands and valleys, is 17.8 mₑ. At the edge's own wavevector, the next band lies 0.03 eV lower. Among the states within 0.1 eV of the edge, that vertical distance falls to zero.", "The gap of these bands, 1.05 eV, is well under HSE06's with spin–orbit coupling, 2.85, but HSE06 can overstate the gaps of such compounds, so either may be the nearer.", "The remaining notes are on the crystal's structure and ground state.", "In our tests on compounds of Rh, Ir, Pd, Pt or Au with oxygen or a halogen, so narrow a gap in r²SCAN was typically 45 to 65% narrower than HSE06's, which may itself be too wide."], "on_the_method": {"known_error": "We have no test on bands as narrow as its holes', whose masses depend strongly on the functional, and whose real carriers often hop as small polarons."}}, "run_times": {"this_property": ["r²SCAN single point with band energies, 6 runs (16 atoms, 48 k-points): from 7 s (bands at 54 k-points) to 26 s (bands at 248 k-points) on 16 vCPUs (Intel Xeon), summing to 1.7 min.", "r²SCAN single point with band energies (16 atoms, 48 k-points, bands at 1 k-point): 15 s on 4 vCPUs (Intel Xeon).", "BoltzTraP2, band interpolation and Boltzmann transport (16 atoms, 8 bands, 759 irreducible k-points): 30 s on 4 vCPUs (AMD EPYC).", "Together these used 31 vCPU-minutes."]}}